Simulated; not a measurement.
{"material": "3 layers of α-In₂Se₃ (fourfold side down), stacked as AbBcA BcCaB CaAbC", "series": ["3 layers of α-In₂Se₃: the stacking changes"], "method": "Plane-wave PAW DFT in VASP, with static nuclei and a dipole correction, for a free-standing stack. It's relaxed in r²SCAN+rVV10 at 380 eV and 9×9 k-points, and again in each of rev-vdW-DF2, optB86b-vdW and LDA, on that method's own lattice. The lattice is the lone layer's. HSE06-D3(BJ) gives single points on the r²SCAN+rVV10 structures, at 350 eV and 6×6 k-points. Levels are generalised Kohn–Sham ones, on the mesh and the lines of symmetry, or for HSE06 on its mesh and at the main method's edges and valleys. Spin–orbit coupling is left out unless it's named, and starts with spin were tried in r²SCAN+rVV10. Each layer's type of structure is assumed, and it may never have been made in that form. The stacking is chosen, and keeps its threefold symmetry. It needn't be the lowest. Where a gap is closed, or so small that the smearing lets charge cross it, those k-points are too few. So unless a doubt says otherwise, the levels there, and any step and moved electrons, are from single points with 30×30 k-points and a smearing of 0.01 eV. So is the binding energy, while the structures keep the usual settings. The FFT grids are set by hand, so that compared runs share them, and VASP warns wherever one is under its accurate size.", "definitions": "A stacking's letters are its planes' sites from the bottom, with capitals for the anions and a space between layers. Two layers are parallel if the sites run the same way from the first plane of each to its second. The binding energy is against the layers alone on the same lattice, per area of one interface, and a spacing is between the facing planes of atoms. The potential's step is the electrostatic potential in the vacuum above less that below, and so is positive where the dipole points up. An electron's vacuum level is that much higher below than above. The polarisation is the dipole per area, which is ε₀ times the step. The moved electrons are those that cross the middle of a gap as the layers are put together.", "known_errors": ["Against measurements, r²SCAN+rVV10's mean absolute error, as a share of their mean, is 16% for the steps of BN's and four dichalcogenides' parallel stacks of 2 to 6 layers (chiefly Wang et al., arXiv:2108.07659, and Cao et al., arXiv:2407.20303; 14 values, mostly too low; 18% in changes between like cases, with 13 of 16 the right way; mark met); 0.3% for hexagonal layers' lattice constants, against their bulk crystals' (11 values, mostly too high; 2.2% in changes between like cases, with 53 of 53 the right way; mark met); 1.6% for the distances between layers' middles, against their bulk crystals' (13 values, mostly too high; 3.4% in changes between like cases, with 67 of 67 the right way; mark met). The marks are our own, and were set beforehand.", "r²SCAN+rVV10's steps are 10% off measured ones in bilayers and 20% in thicker stacks, for BN and dichalcogenides. It puts MoS₂'s above those of WS₂, MoSe₂ and WSe₂, where the one study of all four puts it lowest.", "The LDA has no long-range dispersion. Its binding energies in an early sample of bilayers differ from r²SCAN+rVV10's by 34% (144 cases, mostly below, and 50% at worst).", "Band edges and gaps weren't checked against measurements. These methods' gaps, HSE06's included, are usually under a free layer's quasiparticle gap."], "doubts": ["Some of these results are doubtful; see the notes after them."], "layers": [{"layer": "α-In₂Se₃ (fourfold side down)", "structure": "of α-In₂Se₃'s type", "r²SCAN+rVV10": {"own_lattice_constant_A": 4.028, "strain_percent": 0.0, "size_of_its_own_step_V": 1.364}}], "each_layer_against_the_one_below": ["parallel", "parallel"], "lattice_constant_A": {"r²SCAN+rVV10": 4.028, "rev-vdW-DF2": 4.057, "optB86b-vdW": 4.047, "LDA": 3.982}, "binding_energy_meV_per_A2": {"r²SCAN+rVV10": 16.62, "LDA": 12.74}, "spacings_from_the_bottom_A": {"r²SCAN+rVV10": [3.058, 3.057], "rev-vdW-DF2": [2.897, 2.893], "optB86b-vdW": [2.907, 2.904], "LDA": [2.745, 2.741]}, "potential's_step_mV": {"r²SCAN+rVV10": -2762.0, "rev-vdW-DF2": -2234.7, "optB86b-vdW": -2267.9, "LDA": -2407.0}, "methods_agree_on_its_sign": "yes", "polarisation_pC_per_m": {"r²SCAN+rVV10": -24.455, "rev-vdW-DF2": -19.786, "optB86b-vdW": -20.08, "LDA": -21.312}, "rise_of_the_mean_potential_at_the_atoms_from_each_layer_to_the_next_mV": {"r²SCAN+rVV10": [-772.0, -741.2], "rev-vdW-DF2": [-613.4, -569.2], "rev-vdW-DF2 with spin–orbit coupling": [-606.1, -560.2], "optB86b-vdW": [-624.2, -580.3], "LDA": [-664.7, -625.0]}, "electrons_moved_up_across_each_gap_1e12_per_cm2": {"r²SCAN+rVV10": [-13.05, -13.91]}, "note_on_the_edges": "In r²SCAN+rVV10, rev-vdW-DF2, rev-vdW-DF2 with spin–orbit coupling, optB86b-vdW and LDA the filled and empty bands cross or nearly touch, so there is little or no gap.", "r²SCAN+rVV10_structure": {"cell_A": [[3.4881, -2.0138, 0.0], [3.4881, 2.0138, 0.0], [0.0, 0.0, 41.0]], "fractional_positions": {"Se": "0.0000 0.0000 0.1786; 0.3333 0.3333 0.2701; 0.0000 0.0000 0.3432; 0.3333 0.3333 0.4178; 0.6667 0.6667 0.5093; 0.3333 0.3333 0.5824; 0.6667 0.6667 0.6569; 0.0000 0.0000 0.7484; 0.6667 0.6667 0.8216", "In": "0.3333 0.3333 0.2087; 0.6667 0.6667 0.3110; 0.6667 0.6667 0.4479; 0.0000 0.0000 0.5501; 0.0000 0.0000 0.6870; 0.3333 0.3333 0.7894"}}, "notes_on_the_results": {"doubts": ["In r²SCAN+rVV10, rev-vdW-DF2, rev-vdW-DF2 with spin–orbit coupling, optB86b-vdW and LDA the gap of the stack is under 0.15 eV, or closed (bands that overlap can show as a negative gap, or as a small positive one). So small a gap is rough, since the k-mesh and the smearing can move it by a few hundredths of an eV or more.", "No result for HSE06: VASP's electrons didn't converge."]}, "run_times": ["r²SCAN+rVV10 relaxation in VASP, 3 runs (5 atoms): 115 to 306 s each on 8 vCPUs (AMD EPYC, Intel Xeon).", "r²SCAN+rVV10 relaxation in VASP (15 atoms): 1,339 s on 16 vCPUs (AMD EPYC).", "r²SCAN+rVV10 single point and bands in VASP, 2 runs (15 atoms): 596 to 1,329 s each on 32 vCPUs (AMD EPYC, Intel Xeon).", "r²SCAN+rVV10 single points in VASP (5 atoms): 318 s on 32 vCPUs (Intel Xeon).", "rev-vdW-DF2 relaxation in VASP, 3 runs (5 to 15 atoms): 144 to 633 s each on 8 vCPUs (AMD EPYC).", "rev-vdW-DF2 single point and bands in VASP (15 atoms): 359 s on 16 vCPUs (AMD EPYC).", "rev-vdW-DF2 single point and bands with spin–orbit coupling in VASP, 2 runs (15 atoms): 1,225 to 3,801 s each on 32 vCPUs (AMD EPYC, Intel Xeon).", "rev-vdW-DF2 single point and bands in VASP (15 atoms): 421 s on 32 vCPUs (Intel Xeon).", "rev-vdW-DF2 single points in VASP (5 atoms): 93 s on 16 vCPUs (AMD EPYC).", "optB86b-vdW relaxation in VASP, 3 runs (5 to 15 atoms): 130 to 450 s each on 8 vCPUs (AMD EPYC, Intel Xeon).", "optB86b-vdW single point and bands in VASP (15 atoms): 3,096 s on 16 vCPUs (AMD EPYC).", "optB86b-vdW single point and bands in VASP (15 atoms): 410 s on 32 vCPUs (Intel Xeon).", "optB86b-vdW single points in VASP (5 atoms): 218 s on 16 vCPUs (Intel Xeon).", "LDA relaxation in VASP, 3 runs (5 to 15 atoms): 52 to 620 s each on 8 vCPUs (AMD EPYC, Intel Xeon).", "LDA single point and bands in VASP (15 atoms): 291 s on 16 vCPUs (AMD EPYC).", "LDA single point and bands in VASP (15 atoms): 474 s on 32 vCPUs (AMD EPYC).", "LDA single points in VASP (5 atoms): 195 s on 16 vCPUs (Intel Xeon).", "r²SCAN+rVV10 single points with spin in VASP (15 atoms): 5,488 s on 16 vCPUs (AMD EPYC).", "r²SCAN+rVV10 single points of the layers, together and alone, in VASP (15 atoms): 1,738 s on 32 vCPUs (Intel Xeon).", "hybrid's single point in VASP, with no result: 20,747 s on 32 vCPUs (Intel Xeon)."]}